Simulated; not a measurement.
{"formula": "NaLiCu2O4", "space_group": "Cm", "property": "orbital make-up of the electronic states", "method": {"name": "r²SCAN, with Löwdin's projections of the states", "program": "our DFT code", "known_error": "In our tests on 61 crystals, our DFT code and VASP agreed within 0.05 eV on a centre and 1 point on a share nine times in ten, but another choice of orbitals often changes a share by 10 to 60% of itself, and typically moves a centre by 0.1 eV, or by 0.3 for an early metal's d and 0.7 for a metal's p."}, "notes": ["Our DFT code projects the states on free atoms' orbitals, made orthogonal by Löwdin's method, and our own script averages over energy, so counts and shares are approximate.", "A shell's centre is the mean energy of the middle 80% of its filled states, over all its element's atoms, and its marks are the means around their 10% and 90% points. Its count includes its share of the bonds, so a formally empty shell has one too.", "What a shell has below the lowest energy that is counted, as in the 2s bands of N, O and F, is left out, so its count can be short.", "Energies are from the valence-band top, and states are counted down to −12 eV. A shell may have gaps between its marks, so its centre is a mean and needn't be a level. Weight in a distant band can pull a mark far out, and the centre too.", "The shares of the highest filled and the lowest empty state are means over any states that are degenerate with them. Those within 0.3 eV can differ, since a flatter band nearby can outweigh that state.", "The rest of the states lies in shells that aren't named, such as most elements' outer s, or in no orbital, as between the atoms. Most metals' empty p shells aren't projected on, so their neighbours' counts and shares take in part of that weight."], "caution": "The crystal's structure or ground state is in some doubt; see the notes after the results.", "structure": {"cell": {"a": 10.227, "b": 2.712, "c": 7.796, "beta": 124.18}, "sites": [["Na", "2a", 0, 0, 0], ["Li", "2a", 0.3003, 0, 0.5597], ["Cu", "2a", 0.134, 0, 0.729], ["Cu", "2a", 0.8361, 0, 0.2207], ["O", "2a", 0.2578, 0, 0.2933], ["O", "2a", 0.4024, 0, 0.1334], ["O", "2a", 0.5353, 0, 0.7724], ["O", "2a", 0.7309, 0, 0.6813]], "relaxed_in": "r²SCAN", "starting_structure": "a calculated one, made by putting other elements into a structure from the Materials Project or the Crystallography Open Database and relaxing it with the learned potential PET-OMat"}, "values": {"filled_shells": {"Cu 3d": {"electrons_per_atom": 9.0, "centre_eV": -3.28, "lower_mark_eV": -5.6, "upper_mark_eV": -1.2}, "O 2p": {"electrons_per_atom": 5.1, "centre_eV": -2.98, "lower_mark_eV": -5.6, "upper_mark_eV": -0.8}}, "shares_within_0.3_eV_of_the_valence_band_top_percent": {"O 2p": 67, "Cu 3d": 30, "the rest": 3}, "shares_within_0.3_eV_of_the_conduction_band_bottom_percent": {"O 2p": 48, "Cu 3d": 43, "the rest": 8}, "shares_of_the_highest_filled_state_percent": {"O 2p": 67, "Cu 3d": 31, "the rest": 2}, "shares_of_the_lowest_empty_state_percent": {"Cu 3d": 45, "O 2p": 45, "the rest": 10}}, "ground_state": {"method": "r²SCAN", "program": "our DFT code", "energy_above_hull_meV_per_atom": 45, "magnetic_order": "none"}, "notes_on_the_results": {"notes": ["The remaining notes are on the crystal's structure and ground state.", "In r²SCAN, a gap as narrow as this crystal's is often half the real one, or less."]}, "run_times": {"this_property": ["Our DFT code, r²SCAN single point with density of states (8 atoms, 11×11×11 k-mesh, 22×22×22 k-mesh for the density of states): 2.3 min on 16 vCPUs (Intel Xeon)."]}}